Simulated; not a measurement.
{"formula": "HgIF", "space_group": "P2_1/m", "property": "electric field gradients and quadrupole couplings", "method": {"name": "r²SCAN+rVV10", "program": "dft", "known_error": "These runs use's own PAW data, which differ from the ground state's."}, "notes": ["The gradients are for atoms at rest. Vzz is the tensor's principal value of largest size. A coupling is the size of eQVzz/h, for the isotope's tabulated quadrupole moment Q (Stone, IAEA, INDC(NDS)-0833, 2021).", "Spin–orbit coupling is left out, which can move the gradients at and beside Hg and I. In our tests it moved some heavy elements' by next to nothing, and Bi's in Bi₂Se₃ by over half.", "We haven't compared a gradient at Hg with measurement, so the known error doesn't cover it.", "The remaining notes are on the crystal's structure and ground state.", "The gap of a halide in r²SCAN+rVV10 is typically 25 to 35% too narrow, by our tests.", "With spin–orbit coupling a gap in r²SCAN+rVV10 is usually too narrow, so it needn't be nearer the real one than the gap without."], "values": {"sites": {"Hg": {"Vzz_1e21_V_per_m2": 22.0, "asymmetry": 0.25, "Vzz_axis": "at 76° to its shortest bond (to F)", "isotope": "201Hg", "quadrupole_coupling_size_MHz": 206, "highest_NQR_line_MHz": 104}, "I": {"Vzz_1e21_V_per_m2": -49.3, "asymmetry": 0.12, "isotope": "127I", "quadrupole_coupling_size_MHz": 821, "highest_NQR_line_MHz": 246}, "F": {"Vzz_1e21_V_per_m2": 6.31, "asymmetry": 0.15}}}, "structure": {"cell": {"a": 4.113, "b": 4.132, "c": 9.128, "beta": 99.05}, "sites": [["Hg", "2e", 0.1874, 0.25, 0.3513], ["I", "2e", 0.6669, 0.25, 0.8362], ["F", "2e", 0.7628, 0.25, 0.4773]], "relaxed_in": "r²SCAN+rVV10", "starting_structure": "a calculated one from the Alexandria database"}, "ground_state": {"method": "r²SCAN+rVV10", "program": "dft", "energy_above_hull_meV_per_atom": 16, "magnetic_order": "none"}, "notes_on_the_results": {"notes": ["The remaining notes are on the crystal's structure and ground state.", "The crystal's relaxation began in space group P-1 with 6 atoms in the primitive cell, and ended within 0.03 Å of the higher symmetry of space group P2_1/m."]}, "run_times": {"this_property": ["r²SCAN+rVV10 single point with electric field gradients (6 atoms, 252 k-points): 29 s on 4 vCPUs (Intel Xeon)."]}}